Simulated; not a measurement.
{"formula": "ScTaO4", "space_group": "P2/c", "property": "point defect", "of": {"defect": "Zr on Sc's site"}, "method": {"name": "HSE06 supercell at one k-point, with the atoms relaxed from where r²SCAN left them after a search in PBEsol, and corrected for its size", "program": "VASP 6.6.1, with our DFT code for the band gap and the permittivities, and pydefect 0.10.1 for the correction", "known_error": "Twenty donors' levels were 0.13 eV from measured ones on average, but the eight deeper than 0.1 eV were 0.3 off and the worst 1.2; those tests had no relaxation in the hybrid."}, "notes": ["Charges from +1 to −1 were calculated, in a supercell of 96 atoms whose images lie 11.2 Å apart. There, at one mean-value k-point, away from Γ, VASP relaxed twelve defect structures with PBEsol, and then, with r²SCAN, the best at each charge that the defect held. A relaxation stops, often at its first step in the second functional, once it is predicted to gain under 4 meV more in the first or 8 meV in the second, and that gain is counted. One that runs out of steps may have up to 50 meV left. The size correction (after Kumagai and Oba) uses a static permittivity of 19 to 28 by axis.", "Only the nearest neighbours are listed, so longer bonds may be left out.", "The remaining notes are on the crystal's structure and ground state.", "In a wide-gap oxide of Ti, V, Nb, Ta, Mo or W, the gap in r²SCAN is typically 0 to 15% below the measured edge of absorption, by our tests."], "caution": "Some of these results are doubtful; see the notes after them.", "values": {"host_band_gap_eV": 5.82, "stable_charges": [1, 0, -1], "transition_levels": [{"charges": "+1/0", "above_valence_band_eV": 5.32, "below_conduction_band_eV": 0.5}, {"charges": "0/-1", "above_valence_band_eV": 5.74, "below_conduction_band_eV": 0.08}], "capture_of_a_carrier": {"charge_before": 0, "captures": "hole", "zero_phonon_line_eV": 5.32, "relaxation_energy_eV": 0.91, "mean_phonon_energy_meV": 84, "huang_rhys_factor": 10.9, "classical_barrier_to_nonradiative_capture_eV": 5.31, "emission_peak_if_radiative_eV": 4.41, "emission_width_at_300_K_eV": 0.68}}, "structure": {"cell": {"a": 4.806, "b": 5.69, "c": 5.111, "beta": 91.41}, "sites": [["Sc", "2e", 0, 0.177, 0.25], ["Ta", "2f", 0.5, 0.6777, 0.25], ["O", "4g", 0.2358, 0.1159, 0.5944], ["O", "4g", 0.2824, 0.3932, 0.0646]], "relaxed_in": "r²SCAN", "starting_structure": "a calculated one from the Materials Project"}, "ground_state": {"method": "r²SCAN", "program": "our DFT code", "energy_above_hull_meV_per_atom": 0, "magnetic_order": "none"}, "notes_on_the_results": {"notes": ["VASP then relaxed the perfect cell and four of the defect's structures in HSE06, on the same lattice. The perfect cell's atoms moved by up to 0.01 Å, which gained 0.06 eV, and the defect's structures were given the same moves beforehand. The valence-band top is the perfect cell's highest level, moved by r²SCAN's step from its k-point to the true top. The gap of 5.82 eV is HSE06's by our DFT code on r²SCAN's structure, plus the 0.02 eV by which relaxing widened it at the cell's k-point. These values leave out spin–orbit coupling, which hardly changes the ground state's gap.", "With r²SCAN, VASP also ran the states that are stable or nearly so in a larger supercell, of 240 atoms whose images lie 15.4 Å apart, but at a charge of −1, a filled level lies too near an empty one there to be sure that it holds its electrons. So they all keep the first cell's energies, of which that state's is less sure than usual.", "As the Fermi level rises through the gap, the defect's charge goes from +1 to 0, then −1. (+1/0) lies 5.32 eV above the valence-band top and 0.50 eV below the conduction-band bottom. (0/−1) lies 5.74 eV above the valence-band top and 0.08 eV below the conduction-band bottom.", "Counting from the valence-band top, the study from r²SCAN's energies, in HSE06's gap of 5.80 eV on r²SCAN's structure, has (+1/0) at 5.07 eV; (0/−1) unsettled at 5.62 eV. That study's energy at a charge of 0 isn't plain r²SCAN's, whose self-interaction tends to spread a carrier. The trapped electron's energy is taken from its orbital, as calculated in the same structure without that carrier.", "At a charge of +1, it has 6 O at 2.04 to 2.18 Å, where Sc had 6 O at 2.08 to 2.18 Å. At a charge of 0, with one unpaired electron and 76% of the atoms' spin on one Ta, it has 6 O at 2.00 to 2.20 Å, where Sc had 6 O at 2.08 to 2.18 Å. At a charge of −1, it has 6 O at 2.10 to 2.29 Å, where Sc had 6 O at 2.08 to 2.18 Å, and lies 0.3 Å off the site.", "The defect's own relaxation in HSE06 gained 0.01 eV at +1, 0.01 eV at 0 and 0.13 eV at −1. With self-interaction taken out, the study in r²SCAN traps an electron 0.74 eV from the conduction-band bottom, at a charge of 0. Methods can differ by half an eV or more on such a carrier, even on one structure.", "At a charge of 0 the defect can capture a hole from the valence-band top, which frees 5.32 eV. The atoms then move, by 1.6 amu^½ Å in mass-weighted distance, and give 0.91 eV to phonons, so the emission peaks at 4.41 eV. Of that relaxation, 0.28 eV is the correction for the cell's size, mostly for the ions' polarisation beyond it. The motion and its forces are only those within the cell. By the forces that set off that motion, the phonons' mean energy is 84 meV, and so the Huang–Rhys factor is 11. That makes the band 0.65 eV wide at half its height in the cold, and 0.68 eV at 300 K. The two states' parabolas cross 5.3 eV up, which is the classical barrier to capture without light. Any error in HSE06's gap passes into these energies. Stiff modes rule the phonons' mean energy, so the Huang–Rhys factor is a lower bound. In our one test, HSE06 put the emission of C in GaN 0.6 eV too low.", "Where Zr has a partly filled d or f shell, its levels are less sure, since its starting structures and spins are r²SCAN's, and a hybrid too can misplace such a shell. At a charge of −1 the extra electrons spread widely from each of the search's usual starting structures that settled in PBEsol, whose conduction band lies too low. So four distorted starting structures were relaxed again at a k-point where that band lies 0.07 eV higher. The lowest structure that kept those electrons localised was relaxed in r²SCAN at the usual k-point, and kept them there too.", "The level (0/−1) lies so near the conduction-band bottom that the charge −1 may not be stable. In the study in r²SCAN, the last electron at a charge of −1 is bound hardly more deeply, if at all, than one that traps itself in the perfect crystal, which gains 0.41 eV with its self-interaction avoided. So it may belong or pass to the host, and that charge may not be stable. In such a compound of Ta, HSE06's gap may be too wide as well as too narrow, and the levels' depths err with it.", "The remaining notes are on the crystal's structure and ground state.", "Learned potentials relaxed some other structures of this formula and put them higher, and DFT didn't calculate them, so one may still be lower."]}, "run_times": {"this_property": ["Our DFT code, r²SCAN single point (12 atoms, 72 k-points): 14 s on 4 vCPUs (AMD EPYC 7R43).", "Our DFT code, HSE06 single point with band energies (12 atoms, 40 k-points, bands at 13 k-points): 68 s on 16 vCPUs (AMD EPYC).", "Our DFT code, r²SCAN single point with band energies (12 atoms, 144 k-points, bands at 4 k-points): 10 s on 4 vCPUs (AMD EPYC).", "Our DFT code, r²SCAN DFPT Γ-point phonons, permittivity and Born charges with their ground state (12 atoms, 72 k-points, further k-points of its own for the field's response): 18 s on 16 vCPUs (AMD EPYC).", "pydefect, finite-size charge corrections, 27 runs: 1 to 4 s each on 4 vCPUs, summing to 59 s.", "Its runs, timed or not, include those on the perfect crystal, and the semilocal search for the defect's structures."]}}